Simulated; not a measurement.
{"formula": "SnGeO4", "space_group": "Cmmm", "property": "vacancy", "of": {"defect": "Ge vacancy", "charge": 0}, "method": {"name": "r²SCAN supercell, relaxed in a fixed cell", "program": "dft", "known_error": "In 25 pure metals the vacancy's energy was 0.3 eV from the measured one on average and up to 1.1 eV off, and five vacancies other than O's in compounds with a gap were 0.2 to 1.1 eV too low; no alloy or metallic compound was checked, and of magnetic compounds only two oxides, whose O vacancies were 0.3 and 0.9 eV too high."}, "notes": ["Those differ slightly, which adds to the error of any difference between the runs, and can by itself fail a check.", "It is in a supercell of 96 atoms that repeats every 11.0 Å.", "In the compound the chemical potential of Ge is at most its element's, and wherever it is lower, the vacancy costs less by as much.", "Only the neutral defect was calculated, though in a crystal with a gap a charged one may cost less.", "The values leave out spin–orbit coupling.", "The remaining notes are on the crystal's structure and ground state.", "The gap of an oxide of Zn, Cd, In or tetravalent Sn in r²SCAN is often half the real one."], "caution": "Some of these results are doubtful; see the notes after them.", "values": {"formation_energy_with_its_atom_put_in_its_element_eV": 11.14, "element_as": "Ge (space group Fd-3m)", "change_of_net_moment_muB": 0.0}, "structure": {"cell": {"a": 6.428, "b": 6.544, "c": 3.043}, "sites": [["Sn", "2a", 0, 0, 0], ["Ge", "2c", 0.5, 0, 0.5], ["O", "4h", 0.2084, 0, 0.5], ["O", "4i", 0, 0.3166, 0]], "relaxed_in": "r²SCAN", "starting_structure": "a calculated one from the Open Quantum Materials Database"}, "ground_state": {"method": "r²SCAN", "program": "dft", "energy_above_hull_meV_per_atom": 51, "magnetic_order": "none"}, "notes_on_the_results": {"notes": ["With no atom moved, it would take 14.17 eV in a run without spin, and perhaps far less with spin. In the unrelaxed cell, electrons or holes crowd the bands, for which our own rough estimate has taken 0.22 eV off. Without such corrections, relaxing gains 3.26 eV.", "Relaxing moves the nearest atoms: 6 O by between 1.12 Å inwards and 0.26 Å outwards. That counts only the distance from the site, and the whole move is up to 1.91 Å. The distances that shorten by 0.4 Å or more, to under 3.6 Å, are 1 O–O from 3.04 to 1.34 Å, 1 O–O from 2.70 to 1.63 Å, 1 O–Sn from 3.68 to 3.01 Å, 1 O–Sn from 4.59 to 3.22 Å, 1 Ge–O from 4.72 to 2.97 Å, 1 O–O from 3.88 to 2.50 Å and 2 more, which may include new bonds.", "The crystal's gap in r²SCAN is 1.83 eV, and the vacancy leaves 2.0 electrons in it, about 0.3 eV above the valence band. Further filled levels lie up to about 0.2 eV above the valence band.", "A learned potential (PET-OMat) gave DFT its first guess. It also pushed the atoms around this vacancy to look for other minima, and the lowest that it reached in that way led DFT to the form that counts. Such a search can miss a still lower one. Six further starting structures for DFT had a new bond or two between the vacancy's anions. Those gave no clearly lower form. Also relaxed: the same site from a starting structure with bonded anions, 0.25 eV higher (its largest move is O's 0.92 Å and its shortest new contact is O–O at 1.20 Å); the same site from a starting structure with bonded anions, 0.97 eV higher (its largest move is O's 1.23 Å and its shortest new contact is O–O at 1.31 Å); the same site from its first guess, 1.05 eV higher (its largest move is O's 0.28 Å); the same site from a starting structure with bonded anions, 1.40 eV higher; the same site from a starting structure with bonded anions, 2.49 eV higher; the same site from a starting structure with bonded anions, 3.10 eV higher.", "The remaining notes are on the crystal's structure and ground state.", "The crystal's relaxation began in space group P2/m with 6 atoms in the primitive cell, and ended within 0.03 Å of the higher symmetry of space group Cmmm."]}, "run_times": {"this_property": ["The learned potential PET-OMat, relaxations of a supercell with a vacancy (95 atoms, 1 defect position): 77 s on 16 vCPUs (Intel Xeon).", "r²SCAN relaxation in a fixed cell, 14 runs (9 k-points): from 34 s (95 atoms, 6 steps) to 6.1 min (95 atoms, spin-polarised, 17 steps) on 16 vCPUs (AMD EPYC), summing to 29 min.", "r²SCAN single point, 21 runs (95 atoms): from 17 s (9 k-points) to 8.0 min (9 k-points, spin-polarised) on 16 vCPUs (AMD EPYC), summing to 36 min.", "r²SCAN single point, 2 runs (6 atoms): 6 s (144 k-points) and 8 s (256 k-points) on 4 vCPUs (AMD EPYC).", "r²SCAN single point, 4 runs (95 atoms, 9 k-points, spin-polarised): 3.5 to 9.8 min each on 16 vCPUs (AMD EPYC), summing to 26 min.", "Together these used 25 vCPU-hours.", "Its runs, timed or not, include those on the perfect crystal, but not any shared ones behind its element's energy."]}}